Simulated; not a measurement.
{"formula": "Rb3Nd2DySe6", "space_group": "C2/m", "property": "band gap", "method": {"name": "HSE06, without phonons or spin–orbit coupling", "program": "our DFT code", "known_error": "In our tests on six semiconductors with 4f electrons in the core, HSE06's gap was narrower than the measured one, mostly an edge of absorption, by 0.35 eV on average and by up to 0.6."}, "notes": ["HSE06's band edges were sought on its k-mesh, at points where the ground state's bands lie at or near their edges, and where its own levels pointed to a narrower gap. So a place that symmetry doesn't fix is usually taken from those bands, and is only rough.", "Real 4f levels can lie within the gap, and absorb light below it.", "Coordinates of k are in the reciprocal axes of the conventional cell.", "The remaining notes are on the crystal's structure and ground state.", "Nd and Dy are calculated as trivalent, with their 4f electrons held in the core, so those moments and levels are left out. Their PAW files are pslibrary's, regenerated with an added f projector that was set by agreement with VASP."], "structure": {"cell": {"a": 7.425, "b": 12.861, "c": 8.286, "beta": 107.39}, "sites": [["Rb", "2a", 0, 0, 0], ["Rb", "4g", 0, 0.3315, 0], ["Nd", "4h", 0, 0.1664, 0.5], ["Dy", "2d", 0, 0.5, 0.5], ["Se", "4i", 0.2424, 0, 0.7019], ["Se", "8j", 0.2295, 0.3375, 0.7012]], "relaxed_in": "r²SCAN+rVV10", "starting_structure": "a calculated one from the Alexandria database"}, "values": {"band_gap_eV": 2.66, "gap_type": "indirect", "valence_top_at": "Γ", "conduction_bottom_at": "zone-boundary point k = (0, 1, 0)", "least_direct_gap_eV": 3.1, "least_direct_gap_at": "near k = (0.5, 0.39, −0.47)"}, "ground_state": {"method": "r²SCAN+rVV10", "program": "our DFT code", "energy_above_hull_meV_per_atom": 3, "band_gap_eV": 2.18, "magnetic_order_without_4f_moments": "none"}, "run_times": {"this_property": ["Our DFT code, HSE06 single point with band energies (12 atoms, 3×3×3 k-mesh, bands at 6 k-points): 3.9 min on 16 vCPUs (Intel Xeon)."]}}